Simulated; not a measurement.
{"formula": "La2FeN2", "space_group": "I4/mmm", "property": "plasma frequency and Fermi velocity", "method": {"name": "r²SCAN", "program": "The DFT code and BoltzTraP2 26.3.1", "known_error": "In our tests on 28 metals, its plasma frequencies missed the measured ones by 13% in the median and were mostly too high, most of all in the magnets Fe and FeSn, at 1.7 and 2.6 times the measured."}, "notes": ["BoltzTraP2 interpolated the bands from 126 irreducible k-points. The sums over the Fermi surface are at 300 K, without spin–orbit coupling. The plasma frequency is Drude's, unscreened. All electrons are taken to have one mean free path λ, which isn't calculated. Correlations that make electrons heavier are left out.", "These are the figures of the magnetic order that is given, and can change much with that order.", "The remaining notes are on the crystal's structure and ground state.", "r²SCAN can give a metal moments that are too large, or that the real one lacks, and can choose the wrong order.", "r²SCAN puts the magnetic metals Cr, Fe and Co too low in energy beside many of their compounds, so this crystal's energy above the hull may be too high."], "caution": "The crystal's structure or ground state is in some doubt; see the notes after the results.", "structure": {"cell": {"a": 3.795, "c": 12.226}, "sites": [["La", "4e", 0, 0, 0.3547], ["Fe", "2a", 0, 0, 0], ["N", "4e", 0, 0, 0.153]], "relaxed_in": "r²SCAN", "starting_structure": "a calculated one from the Alexandria database"}, "values": {"plasma_frequency_eV": 2.95, "rms_fermi_velocity_1e5_m_per_s": 5.14, "resistivity_times_mean_free_path_1e-16_ohm_m2": 29.4, "lowest_plasma_frequency_eV": 2.63, "highest_plasma_frequency_eV": 3.09, "resistivity_times_mean_free_path_along_best_axis_1e-16_ohm_m2": 25.7, "resistivity_times_mean_free_path_along_worst_axis_1e-16_ohm_m2": 41.1}, "ground_state": {"method": "r²SCAN", "program": "dft", "energy_above_hull_meV_per_atom": 26, "magnetic_order": "antiferromagnetic", "kind_of_order_is_decided_in_this_method": false}, "notes_on_the_results": {"notes": ["The plasma frequency is 3.09 eV in the ab plane and 2.63 along c, with a root mean square of 2.95. On their own k-mesh, these sums have 0.22 states per eV and atom at the Fermi level.", "The resistivity times λ is 25.7 × 10⁻¹⁶ Ω m² in the ab plane and 41.1 along c, with a harmonic mean of 29.4.", "The remaining notes are on the crystal's structure and ground state.", "The magnetic order is undecided, since the lowest states are too close to rank with confidence."]}, "run_times": {"this_property": ["r²SCAN single point with band energies, 3 runs (10 atoms, 486 k-points, spin-polarised): from 13 s (bands at 56 k-points) to 41 s (bands at 320 k-points) on 16 vCPUs (AMD EPYC), summing to 69 s.", "BoltzTraP2, band interpolation and Boltzmann transport, 2 runs (10 atoms, 8 bands): 4 s (56 irreducible k-points) and 5 s (126 irreducible k-points) on 4 vCPUs (AMD EPYC).", "Together these used 19 vCPU-minutes."]}}